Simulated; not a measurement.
{"formula": "V2MnFe", "space_group": "P4/mmm", "property": "magnetocrystalline anisotropy and orbital moments", "method": {"name": "r²SCAN with spin–orbit coupling, in the projected form, by second variation, summed by tetrahedra, without the spins' canting", "program": "dft", "known_error": "On 20 ferromagnetic metals in our tests, given their measured structures and orders, it had the measured easy direction for 16 and the anisotropy constant within a factor of two for 10, but another order can reverse its sign. r²SCAN has no unique form for spins that can tilt. On 60 random magnets with small cells, in the DFT code but with smearing, older PAW data and coarser k-meshes, the spin–orbit part in its multicollinear form, which we trust less, differed from the projected form's by a median of 21%, and had the other sign for 6."}, "notes": ["In the calculated order, spins are opposed in all of the Fe–V pairs at 2.58 Å and in all of the Mn–V pairs at 2.58 Å. The real crystal's pattern can be another.", "The anisotropy is for 0 K, and includes the dipolar energy. We haven't tested the orbital moments against measurements.", "The remaining notes are on the crystal's structure and ground state.", "r²SCAN puts the magnetic metals Cr, Fe and Co too low in energy beside many of their compounds, so one that has been made can seem unstable, most of all where that element is among its competing phases.", "r²SCAN can give a metal moments that are too large, or that the real one lacks, and can choose the wrong order.", "r²SCAN's large moments on V made several metals' volumes over 5% too large in our tests."], "caution": "Some of these results are doubtful; see the notes after them.", "structure": {"cell": {"a": 4.217, "c": 2.976}, "sites": [["V", "2e", 0, 0.5, 0.5], ["Mn", "1a", 0, 0, 0], ["Fe", "1c", 0.5, 0.5, 0]], "relaxed_in": "r²SCAN", "starting_structure": "a calculated one from the Alexandria database"}, "values": {"anisotropy_constant_MJ_per_m3": -0.0077, "anisotropy_energy_meV_per_magnetic_atom": -0.0006, "easy_plane_at_right_angles_to": "c", "direction_is_clear_of_the_k_point_error": false, "spin_magnetisation_T": 0.21, "orbital_moments_μB": {"spins along c": {"V": -0.027, "Mn": 0.011, "Fe": 0.044}, "spins along a": {"V": -0.027, "Mn": 0.01, "Fe": 0.044}}}, "ground_state": {"method": "r²SCAN", "program": "dft", "energy_above_hull_meV_per_atom": 14, "magnetic_order": "ferrimagnetic"}, "notes_on_the_results": {"notes": ["Spin–orbit coupling is added to the collinear state by second variation. In r²SCAN the spin moments within atomic spheres are V −1.87, Mn 2.92, Fe 2.66 μB. The magnetic atoms are taken to be those of V, Mn and Fe.", "The spins come out lying in the plane at right angles to c. Along c they cost 0.0006 meV per magnetic atom more, so K = −0.0077 MJ/m³, to within about 0.0116 from the k-points and how they are summed. K is too near its error, so which direction is easier isn't settled.", "In meV per magnetic atom, the energy along a less that along c is made of −0.0015 from spin–orbit coupling in second variation with smearing, +0.0002 from removing the smearing and +0.0007 from the dipolar fields between the atoms (without a sample's shape). Half the change in each element's spin–orbit energy is V −0.0003, Mn +0.0062, Fe −0.0072. That splits what two elements cause together equally between them, and would add up to the first part if second order were exact.", "Orbital moments are means over a site's atoms, projected on orthogonalised (Löwdin) atomic orbitals, in second variation, and positive where parallel to the atom's spin.", "The anisotropy field 2|K|/M would be 0.092 T, but no field, magnetic hardness or energy product is given as a value, since K's sign isn't settled.", "The elements' parts nearly cancel, so second variation may be far off a self-consistent result.", "The dipolar part is summed over the spin density of the run without spin–orbit coupling. It leaves out each atom's field on itself, taking an atom to be all the points that lie nearest to it.", "In its projected form, r²SCAN sees the spin density only along the direction that is being tested, so a tilt of the spins away from that direction has no exchange field. Symmetry lets the spins cant when they lie along some of these directions. The projected form leaves out the energy of that canting, which can exceed the whole anisotropy, and reverse its sign.", "The finest k-mesh has 5,488 points. The directions' energies are summed on it by tetrahedra, which have no smearing but converge more slowly with the k-mesh. The density, the spin and orbital moments and the elements' shares have a Gaussian smearing of 0.1 eV. The PAW data and the cutoff, of 561 eV, are the defaults of the DFT code."]}, "run_times": {"this_property": ["r²SCAN single point (4 atoms, 686 k-points, spin-polarised): 11 s on 4 vCPUs (Intel Xeon).", "NumPy and SciPy, dipolar sum over the spin density: 2 s on 4 vCPUs (Intel Xeon).", "r²SCAN single point with force-theorem magnetic anisotropy, continued from the converged state (4 atoms, 686 k-points, 5,488-point k-mesh for the non-self-consistent bands, spin-polarised): 81 s on 4 vCPUs (Intel Xeon).", "Together these used 6.3 vCPU-minutes."]}}